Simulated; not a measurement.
{"formula": "KNiTc2O8", "space_group": "C2/m", "property": "lattice thermal conductivity", "of": {"temperature_K": 300}, "method": {"name": "harmonic phonons by finite displacements in r²SCAN+U", "program": "Our DFT code for the forces and phonopy 4.13 for the interpolation, with our own scripts for the force constants and sums", "known_error": "In our tests of r²SCAN, 11 of 136 crystals with a measured structure had an imaginary mode, and in 7 crystals whose lowest mode was at 20i to 73i cm⁻¹, VASP's lay within 9 cm⁻¹ of it."}, "notes": ["The electrons are smeared by 0.15 eV, which weakens any anomaly that comes from the Fermi surface.", "r²SCAN can invent an imaginary mode in a magnetic metal: in our test it gave a stable ferromagnet (hcp Co) a large one, in two programs.", "The k-points can move a metal's low modes far: in our tests a denser mesh raised one by half in one metal, and made a large imaginary one real in another.", "Wavevectors q are in the reciprocal axes of the conventional cell.", "The remaining notes are on the crystal's structure and ground state.", "r²SCAN+U can choose the wrong magnetic order, or give one to a crystal that really has none.", "With a U, an order of the d orbitals can distort a crystal far more than it really does."], "caution": "Some of these results are doubtful; see the notes after them.", "structure": {"cell": {"a": 8.738, "b": 5.716, "c": 7.72, "beta": 96.17}, "sites": [["K", "2a", 0, 0, 0], ["Ni", "2c", 0, 0, 0.5], ["Tc", "4i", 0.3802, 0, 0.7111], ["O", "4i", 0.229, 0, 0.5461], ["O", "4i", 0.3099, 0, 0.91], ["O", "8j", 0.0082, 0.2491, 0.3099]], "relaxed_in": "r²SCAN+U (U = 2.4 eV on Ni)", "starting_structure": "a calculated one from the Alexandria database"}, "values": {"conductivity_W_per_m_K": null}, "ground_state": {"method": "r²SCAN+U", "program": "our DFT code", "energy_above_hull_meV_per_atom": 65, "magnetic_order": "ferromagnetic", "kind_of_order_is_decided_in_this_method": false}, "notes_on_the_results": {"notes": ["No conductivity was calculated, since the Boltzmann equation needs every phonon to be real.", "The imaginary modes weren't calculated again with more k-points, although too few can make one where the bands are steep.", "There are imaginary modes at 5 of the 6 wavevectors that were calculated. The lowest calculated mode is 77i cm⁻¹ at q = (0, 0, 1/2). It has 89% of its kinetic energy on O and 11% on K. O moves furthest. So the crystal, as calculated, would distort at 0 K, unless zero-point motion prevents it. Heat can make such a structure stable, which harmonic phonons can't show.", "Its d or f orbitals are ordered, and how its modes split depends on which of their states the search found.", "The remaining notes are on the crystal's structure and ground state.", "The crystal's relaxation moved far from the starting structure.", "The crystal's relaxation began in space group P-3m1 with 12 atoms in the primitive cell, and didn't keep that symmetry.", "The magnetic order is undecided, since the lowest states are too close to rank with confidence.", "The ground state's Fermi level lies about 0.3 eV above a gap of about 2.5 eV, with 1 electron between them for every 12 atoms.", "The crystal comes out as a metal with its U, which suits insulators: a U favours moments, and an order of charges or orbitals that would open a gap can be missed."]}, "run_times": {"this_property": ["Our DFT code, r²SCAN+U single point, 101 runs (spin-polarised): from 21 s (12 atoms, 384 k-points) to 6.3 min (24 atoms, 192 k-points) on 16 vCPUs, summing to 4.1 h.", "phonopy, phonon spectrum and thermal properties from given force constants (12 atoms): 2 s on 4 vCPUs (AMD EPYC).", "phonopy, phonon density of states from given force constants (12 atoms): 2 s on 4 vCPUs (AMD EPYC).", "Together these used 66 vCPU-hours."]}}